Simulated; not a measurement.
{"formula": "Na3Sm2BiS6", "space_group": "C2/m", "property": "Bader charges", "method": {"name": "r²SCAN, with Bader's analysis of the density", "program": "our DFT code", "known_error": "In our tests on ten compounds of lanthanides with 4f in the core, our DFT code's charge on the lanthanide was 0.03 to 0.08 e higher than VASP's, and no other element's differed by more."}, "notes": ["A Bader charge is not an oxidation state: in a salt it's usually smaller, and in an alloy it also counts how the atoms share the space.", "Our own script averages the atoms' charges, and gives any maximum of the density on a bond between two like atoms of a non-metal or metalloid to those atoms.", "The values leave out spin–orbit coupling.", "The remaining notes are on the crystal's structure and ground state.", "Sm is calculated as trivalent, with its 4f electrons held in the core, so their moment and levels are left out. Its PAW file is pslibrary's, regenerated with an added f projector that was set by agreement with VASP.", "Sm's empty 4f level may really lie below the conduction band, and narrow the gap.", "Without spin–orbit coupling, the gap in r²SCAN of a compound of Pb, Bi or Po can be far wider than the real one, as it is in PbTe and Bi₂Te₃.", "With spin–orbit coupling a gap in r²SCAN is usually too narrow, so it needn't be nearer the real one than the gap without.", "The ground state's values with spin–orbit coupling are our DFT code's without it, plus the changes that VASP finds in r²SCAN, since our DFT code can't add it with our PAW files that hold 4f electrons in the core."], "caution": "The crystal's structure or ground state is in some doubt; see the notes after the results.", "structure": {"cell": {"a": 7.035, "b": 12.186, "c": 7.054, "beta": 109.4}, "sites": [["Na", "2a", 0, 0, 0], ["Na", "4g", 0, 0.3365, 0], ["Sm", "4h", 0, 0.167, 0.5], ["Bi", "2d", 0, 0.5, 0.5], ["S", "4i", 0.2423, 0, 0.7341], ["S", "8j", 0.2459, 0.3323, 0.7346]], "relaxed_in": "r²SCAN", "starting_structure": "a calculated one from the Alexandria database"}, "values": {"mean_charges_e": {"Na": 0.87, "Sm": 1.95, "Bi": 1.39, "S": -1.32}, "mean_basin_volumes_Å3": {"Na": 9.5, "Sm": 17.7, "Bi": 21.6, "S": 33.3}}, "ground_state": {"method": "r²SCAN", "program": "our DFT code", "energy_above_hull_meV_per_atom": 0, "magnetic_order_without_4f_moments": "none"}, "notes_on_the_results": {"notes": ["The remaining notes are on the crystal's structure and ground state.", "The ground state's band edges weren't searched for again with spin–orbit coupling, so its gap with that may be too wide."]}, "run_times": {"this_property": ["Our DFT code, r²SCAN single point with Bader charges (12 atoms, 135 k-points): 32 s on 4 vCPUs (Intel Xeon)."]}}